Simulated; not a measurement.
{"formula": "NbPdP2", "space_group": "Pnma", "property": "electric field gradients and quadrupole couplings", "method": {"name": "r²SCAN", "program": "dft", "known_error": "In our tests on 74 crystals, 83 quadrupole couplings of various elements lay typically 10% from the measured ones, and within 25% four times in five, though small ones can be far off."}, "notes": ["The gradients are for atoms at rest. Vzz is the tensor's principal value of largest size. A coupling is the size of eQVzz/h, for the isotope's tabulated quadrupole moment Q (Stone, IAEA, INDC(NDS)-0833, 2021). A site's number counts its element's sites in the structure's order."], "caution": "Some of these results are doubtful; see the notes after them.", "values": {"sites": {"Nb": {"Vzz_1e21_V_per_m2": 1.79, "asymmetry": 0.73, "Vzz_axis": "at 48° to its shortest bond (to P)", "isotope": "93Nb", "quadrupole_coupling_size_MHz": 13.9, "highest_NQR_line_MHz": 2.21}, "Pd": {"Vzz_1e21_V_per_m2": null}, "P1": {"Vzz_1e21_V_per_m2": 4.38, "asymmetry": 0.1}, "P2": {"Vzz_1e21_V_per_m2": 5.19, "asymmetry": 0.92}}}, "structure": {"cell": {"a": 5.638, "b": 3.386, "c": 12.581}, "sites": [["Nb", "4c", 0.0248, 0.25, 0.1689], ["Pd", "4c", 0.0315, 0.25, 0.4094], ["P", "4c", 0.147, 0.25, 0.7016], ["P", "4c", 0.1643, 0.25, 0.9646]], "relaxed_in": "r²SCAN", "starting_structure": "a calculated one from the Alexandria database"}, "ground_state": {"method": "r²SCAN", "program": "dft", "energy_above_hull_meV_per_atom": 27, "magnetic_order": "none"}, "notes_on_the_results": {"notes": ["In 10²¹ V/m², Vzz comes out as −1.92 (asymmetry 0.75) at Pd. That isn't given as a value, since it's what is left of large parts that cancel, on which our codes have disagreed.", "By Löwdin's projections, Nb's d orbitals hold 4.40 electrons, and dxy + dx²−y² − (dxz + dyz)/2 − dz² is +0.01, with z along the axis of Vzz. These counts move charge from anions to cations, so they compare only between sites with like neighbours, and to about 0.03 electron. A positive imbalance makes Vzz more positive, but uneven p orbitals, which aren't counted, often outweigh it.", "At P1 and P2, a coarser mesh of k-points may change the gradient by up to a quarter, or by 0.04 × 10²¹ V/m² where it is small.", "Where the asymmetry is near 1, Vzz's sign and axis say little."]}, "run_times": {"this_property": ["r²SCAN single point with electric field gradients, 2 runs (16 atoms): 10 s (378 k-points) and 17 s (792 k-points) on 16 vCPUs (AMD EPYC).", "r²SCAN single point (16 atoms, 378 k-points): 13 s on 16 vCPUs (AMD EPYC).", "Together these used 11 vCPU-minutes."]}}